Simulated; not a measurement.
{"formula": "C12H26Cl2N6O12Pd", "space_group": "P-1", "property": "orbital make-up of the electronic states", "method": {"name": "r²SCAN+rVV10, with Löwdin's projections of the states", "program": "our DFT code", "known_error": "In our tests on 61 crystals, our DFT code and VASP agreed within 0.05 eV on a centre and 1 point on a share nine times in ten, but another choice of orbitals often changes a share by 10 to 60% of itself, and typically moves a centre by 0.1 eV, or by 0.3 for an early metal's d and 0.7 for a metal's p."}, "notes": ["Our DFT code projects the states on free atoms' orbitals, made orthogonal by Löwdin's method, and our own script averages over energy, so counts and shares are approximate.", "A shell's centre is the mean energy of the middle 80% of its filled states, over all its element's atoms, and its marks are the means around their 10% and 90% points. Its count includes its share of the bonds, so a formally empty shell has one too.", "Energies are from the valence-band top, and states are counted down to −12 eV. A shell may have gaps between its marks, so its centre is a mean and needn't be a level. Weight in a distant band can pull a mark far out, and the centre too.", "The shares of the highest filled and the lowest empty state are means over any states that are degenerate with them. Those within 0.3 eV can differ, since a flatter band nearby can outweigh that state.", "The rest of the states lies in shells that aren't named, such as most elements' outer s, or in no orbital, as between the atoms. Most metals' empty p shells aren't projected on, so their neighbours' counts and shares take in part of that weight.", "The remaining notes are on the crystal's structure and ground state.", "In a crystal of molecules, the gap in r²SCAN+rVV10 was typically 35 to 45% narrower than by G₀W₀ in our tests."], "caution": "Some of these results are doubtful; see the notes after them.", "structure": {"cell": {"a": 8.021, "b": 8.288, "c": 9.151, "alpha": 66.85, "beta": 68.17, "gamma": 69.98}, "sites": [["N", "2i", 0.024, 0.7304, 0.1267], ["N", "2i", 0.2807, 0.9322, 0.9117], ["N", "2i", 0.3583, 0.3005, 0.794], ["H", "2i", 0.0058, 0.3225, 0.9428], ["H", "2i", 0.0587, 0.261, 0.6305], ["H", "2i", 0.0747, 0.4601, 0.6502], ["H", "2i", 0.2513, 0.5065, 0.1561], ["H", "2i", 0.2503, 0.6927, 0.2087], ["H", "2i", 0.2995, 0.7017, 0.8578], ["H", "2i", 0.3159, 0.986, 0.6611], ["H", "2i", 0.3292, 0.9628, 0.9841], ["H", "2i", 0.3757, 0.4556, 0.4753], ["H", "2i", 0.3784, 0.2654, 0.4303], ["H", "2i", 0.4813, 0.6845, 0.9349], ["H", "2i", 0.4393, 0.7382, 0.5013], ["H", "2i", 0.5115, 0.9864, 0.7101], ["Pd", "1a", 0, 0, 0], ["C", "2i", 0.0965, 0.3134, 0.7033], ["C", "2i", 0.2225, 0.6533, 0.1207], ["C", "2i", 0.302, 0.232, 0.689], ["C", "2i", 0.3332, 0.7334, 0.947], ["C", "2i", 0.3607, 0.0269, 0.7378], ["C", "2i", 0.4126, 0.3088, 0.5115], ["O", "2i", 0.0812, 0.3274, 0.117], ["O", "2i", 0.1053, 0.8488, 0.6478], ["O", "2i", 0.1428, 0.226, 0.3749], ["O", "2i", 0.2037, 0.0162, 0.235], ["O", "2i", 0.3179, 0.4626, 0.7696], ["O", "2i", 0.4437, 0.1901, 0.8919], ["Cl", "2i", 0.0794, 0.1785, 0.2712]], "relaxed_in": "r²SCAN+rVV10", "starting_structure": "a measured one from the Crystallography Open Database"}, "values": {"filled_shells": {"N 2p": {"electrons_per_atom": 3.0, "centre_eV": -6.29, "lower_mark_eV": -9.5, "upper_mark_eV": -2.1}, "H 1s": {"electrons_per_atom": 0.6, "centre_eV": -5.47, "lower_mark_eV": -10.0, "upper_mark_eV": -2.9}, "Pd 4d": {"electrons_per_atom": 8.8, "centre_eV": -1.35, "lower_mark_eV": -4.9, "upper_mark_eV": -0.1}, "C 2p": {"electrons_per_atom": 2.8, "centre_eV": -5.35, "lower_mark_eV": -8.6, "upper_mark_eV": -3.0}, "O 2p": {"electrons_per_atom": 4.6, "centre_eV": -3.62, "lower_mark_eV": -8.3, "upper_mark_eV": -1.0}, "Cl 3p": {"electrons_per_atom": 1.4, "centre_eV": -7.89, "lower_mark_eV": -8.2, "upper_mark_eV": -6.2}}, "shares_within_0.3_eV_of_the_valence_band_top_percent": {"Pd 4d": 68, "N 2p": 9, "O 2p": 7, "H 1s": 2, "C 2p": 1, "the rest": 12}, "shares_within_0.3_eV_of_the_conduction_band_bottom_percent": {"O 2p": 53, "N 2p": 39, "C 2p": 3, "H 1s": 1, "the rest": 3}, "shares_of_the_highest_filled_state_percent": {"Pd 4d": 67, "N 2p": 10, "O 2p": 8, "H 1s": 2, "C 2p": 1, "the rest": 12}, "shares_of_the_lowest_empty_state_percent": {"O 2p": 52, "N 2p": 39, "C 2p": 3, "H 1s": 1, "the rest": 4}}, "ground_state": {"method": "r²SCAN+rVV10", "program": "our DFT code", "energy_above_hull_meV_per_atom": 561, "magnetic_order": "none"}, "notes_on_the_results": {"notes": ["What a shell has below the lowest energy that is counted, as in the 2s bands of N, O and F, is left out, so its count can be short. That limit may run through a band here, so the marks and centres of H 1s may depend on it.", "The remaining notes are on the crystal's structure and ground state.", "Its volume ends 7% smaller than in the measured structure from which it began. The calculation leaves out thermal and zero-point expansion."]}, "run_times": {"this_property": ["Our DFT code, r²SCAN+rVV10 single point with density of states (59 atoms, 48 k-points, 448-point k-mesh for the density of states): 2.2 min on 16 vCPUs (AMD EPYC)."]}}